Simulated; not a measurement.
{"formula": "RuSb2", "space_group": "Pnnm", "property": "relaxed structure and ground state", "method": {"name": "revTPSS", "program": "VASP 6.6.1", "in_general": "The crystal is relaxed with density functional theory in VASP, a plane-wave PAW code, using revTPSS, a meta-GGA functional, with spin. DFT starts from a learned potential's guess (PET-MAD or PET-OMat) where that lies near the starting structure, and from the starting structure too where the guess goes far. A few collinear magnetic orders are tried wherever a moment survives, and the relaxation keeps the starting symmetry unless such an order lowers it. All this is at 0 K, for perfectly ordered crystals, without zero-point energy, spin–orbit coupling, a Hubbard U or long-range dispersion forces. VASP gives the energies, forces and stresses, and our own optimiser moves the atoms and the cell, with the stress corrected for the finite cutoff.", "caveats": ["In our tests this functional took one or more elements, which it isn't run on, to energies that seem too low by over 0.1 eV per atom. A compound could do the same."]}, "structure": {"cell": {"a": 5.968, "b": 6.679, "c": 3.16}, "sites": [["Ru", "2a", 0, 0, 0], ["Sb", "4g", 0.1814, 0.357, 0]], "relaxed_in": "revTPSS", "starting_structure": "a measured one from the Crystallography Open Database", "before_relaxation": {"space_group": "Pnnm", "cell": {"a": 5.951, "b": 6.674, "c": 3.179}, "sites": [["Ru", "2a", 0, 0, 0], ["Sb", "4g", 0.1812, 0.359, 0]]}}, "values": {"volume_Å3_per_atom": 20.99, "density_g_per_cm3": 9.09, "formation_energy_eV_per_atom": -0.27, "band_gap_eV": 0.0, "magnetic_order": "none"}, "measured": ["Measured at an unlisted temperature: a = 5.951 Å, b = 6.674 Å and c = 3.179 Å (Acta Chemica Scandinavica A 31, 253, 1977; COD 9009915). The relaxed volume is 0.2% smaller. In the measured cell, the relaxed fractional coordinates put every atom within 0.02 Å of its measured place."], "notes_on_the_results": {"notes": ["Relaxed RuSb₂: space group Pnnm, 6 atoms in the primitive cell, 20.99 Å³ per atom, 9.09 g/cm³", "Neighbours: Ru has 6 Sb (2 at 2.62 and 4 at 2.65 Å) and 2 Ru at 3.16 Å. Sb has 3 Ru (1 at 2.62 and 2 at 2.65 Å) and 3 Sb (1 at 2.89 and 2 at 3.16 Å).", "Formation energy: −0.270 eV per atom, from hcp Ru (space group P6_3/mmc) and rhombohedral Sb (space group R-3m).", "Magnetism: no moments. No lower state came from starting with parallel spins.", "Band gap (revTPSS): none, or under 0.05 eV, as the valence and conduction bands touch or nearly do. They are at most 0.01 eV apart, and the search goes no further. The density of states at the Fermi level, averaged over about 0.1 eV, is 0.03 per eV per atom."]}, "run_times": {"this_calculation": ["VASP, revTPSS single point, 5 runs (6 atoms): from 2.9 min (192 k-points) to 2.0 h (200 k-points, spin-polarised, light settings) on 4 vCPUs, summing to 2.7 h.", "The learned potential PET-OMat, finite-difference Hessian to precondition DFT's relaxation, 2 runs (6 atoms): 8 to 13 s each on 4 vCPUs (AMD EPYC).", "VASP, revTPSS relaxation (6 atoms, 72 k-points, 4 steps): 6.2 min on 4 vCPUs (AMD EPYC).", "VASP, revTPSS relaxation (6 atoms, 360 k-points, 3 steps): 6.8 min on 16 vCPUs (AMD EPYC).", "VASP, revTPSS single point with band energies (6 atoms, 200 k-points, bands at 710 k-points): 14 min on 16 vCPUs (AMD EPYC).", "Together these used 17 vCPU-hours."]}}